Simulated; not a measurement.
{"formula": "TiAl", "space_group": "P4/mmm", "property": "the elastic constants, and the bulk, shear and Young's moduli", "method": {"name": "small strains, starting from the crystal as relaxed in optB86b-vdW", "program": "VASP 6.6.1", "run_in": "optB86b-vdW", "as_run": ["VASP strained the relaxed crystal, in optB86b-vdW."], "in_general": "The cell is strained slightly along each independent direction, its atoms are relaxed, and the elastic constants are read from the stresses, in the ground state's own method and magnetic order. The moduli are Hill's means for a dense polycrystal at 0 K. They say how a perfect crystal gives at first, and nothing of when it yields or breaks. Our DFT code, VASP or ABINIT gives the forces and stresses, and our own scripts fit the constants to them. Outside our DFT code they also relax the atoms, and they correct VASP's stress for its cutoff."}, "notes": ["VASP strained the relaxed crystal, in optB86b-vdW."], "structure": {"cell": {"a": 2.806, "c": 4.061}, "sites": [["Ti", "1a", 0, 0, 0], ["Al", "1d", 0.5, 0.5, 0.5]], "relaxed_in": "optB86b-vdW", "starting_structure": "a calculated one from the Materials Project"}, "values": {"bulk_modulus_in_GPa": 118, "shear_modulus_in_GPa": 71, "Young's_modulus_in_GPa": 177}, "notes_on_the_results": {"notes": ["Elastic constants in GPa (atoms relaxed under strains of about 2%, x along a and y in the plane of a and b): C₁₁ = 207, C₁₂ = 61.0, C₁₃ = 88.1, C₃₃ = 174, C₄₄ = 115, C₆₆ = 41.3.", "A polycrystal, by Hill's mean: bulk modulus 118 GPa, shear modulus 70.7 GPa, Young's modulus 177 GPa, Poisson's ratio 0.25."]}, "run_times": {"this_calculation": ["The learned potential PET-OMat, finite-difference Hessian to precondition DFT's relaxation, 4 runs (2 atoms): 1 s each on 4 vCPUs (AMD EPYC), summing to 4 s.", "VASP, optB86b-vdW relaxation in a fixed cell for the elastic constants, 4 runs (2 atoms, 16,820 k-points, 1 step): 95 s to 6.5 min each on 16 vCPUs, summing to 17 min.", "Together these used 4.4 vCPU-hours."]}}